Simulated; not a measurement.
{"formula": "Y4V2Zn3C3", "space_group": "C2/c", "property": "plasma frequency and Fermi velocity", "method": {"name": "r²SCAN", "program": "The DFT code and BoltzTraP2 26.3.1", "known_error": "In our tests on 28 metals, its plasma frequencies missed the measured ones by 13% in the median and were mostly too high, most of all in the magnets Fe and FeSn, at 1.7 and 2.6 times the measured."}, "notes": ["BoltzTraP2 interpolated the bands from 2992 irreducible k-points. The sums over the Fermi surface are at 300 K, without spin–orbit coupling. The plasma frequency is Drude's, unscreened. All electrons are taken to have one mean free path λ, which isn't calculated. Correlations that make electrons heavier are left out."], "values": {"plasma_frequency_eV": 1.36, "rms_fermi_velocity_1e5_m_per_s": 1.79, "resistivity_times_mean_free_path_1e-16_ohm_m2": 50.7, "lowest_plasma_frequency_eV": 1.24, "highest_plasma_frequency_eV": 1.47, "resistivity_times_mean_free_path_along_best_axis_1e-16_ohm_m2": 45.2, "resistivity_times_mean_free_path_along_worst_axis_1e-16_ohm_m2": 55.1}, "structure": {"cell": {"a": 10.127, "b": 5.889, "c": 14.219, "beta": 105.54}, "sites": [["Y", "8f", 0.1246, 0.0673, 0.1069], ["Y", "8f", 0.2026, 0.0909, 0.3932], ["V", "8f", 0.0676, 0.4083, 0.9371], ["Zn", "4e", 0, 0.8192, 0.25], ["Zn", "8f", 0.1163, 0.462, 0.243], ["C", "4c", 0.25, 0.25, 0], ["C", "8f", 0.0696, 0.2901, 0.4997]], "relaxed_in": "r²SCAN", "starting_structure": "a calculated one from the Open Quantum Materials Database"}, "ground_state": {"method": "r²SCAN", "program": "dft", "energy_above_hull_meV_per_atom": 92, "magnetic_order": "none"}, "notes_on_the_results": {"notes": ["The plasma frequency is 1.47 eV at 4° from a, 1.37 along b and 1.24 at 4° from the normal to the ab plane, with a root mean square of 1.36. On their own k-mesh, these sums have 0.38 states per eV and atom at the Fermi level.", "The resistivity times λ is 45.2 × 10⁻¹⁶ Ω m² along a, 52.9 along b and 55.1 normal to the ab plane, with a harmonic mean of 50.7."]}, "run_times": {"this_property": ["r²SCAN single point with band energies, 11 runs (24 atoms, 120 k-points): from 24 s (bands at 57 k-points) to 3.9 min (bands at 997 k-points) on 16 vCPUs, summing to 22 min.", "BoltzTraP2, band interpolation and Boltzmann transport, 5 runs (24 atoms): from 5 s (12 bands, 57 irreducible k-points) to 54 s (13 bands, 2,992 irreducible k-points) on 4 vCPUs, summing to 77 s.", "Together these used 5.9 vCPU-hours."]}}